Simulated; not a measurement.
{"formula": "Mg3V2O8", "space_group": "Cmce", "property": "barrier to an ion's migration", "of": {"ion": "Mg", "charge": 2, "mechanism": "vacancy", "path": "the easiest"}, "method": {"name": "HSE06 in a supercell, on paths from nudged elastic bands in the learned potential PET-MAD", "program": "The DFT code, with UPET 0.3.1 and ASE 3.30 for the paths", "known_error": "In our tests on 21 barriers of charged defects in insulators, nearly all of them vacancies, HSE06 missed the measured one by 0.16 eV on average and was too low in 17, where r²SCAN missed by 0.13 eV."}, "notes": ["The barrier is the least energy, above the lowest form of one isolated vacancy, at which the hops that were found join into an endless path. The energy to make the vacancy, its binding to other defects, and zero-point motion are left out.", "The supercell has 78 atoms and repeats every 8.3 Å, with the crystal's lattice held. The vacancy is made by removing Mg²⁺, against a uniform background charge, so no polaron goes with it. The lattice is r²SCAN's, and HSE06's own could give another barrier. The potential has no notion of charge, so its own energies may be those of another charge.", "The potential's own values and the size corrections come from structures that the learned potential PET-MAD relaxed and DFT didn't. The potential was trained on r²SCAN, and has no notion of charge.", "Each energy has its own size correction, for the strain between the defect and its periodic copies, which the potential finds in a cell of 312 atoms.", "HSE06 samples the supercell's whole zone with one special k-point.", "An element's sites are numbered in the order in which the structure lists them.", "Fixed settings of the search for hops, unless a run says otherwise: BFGS relaxes the defect's forms to 0.015 eV/Å or for 150 steps, whichever comes first. A band starts with 5 to 9 images between its ends, and has springs of 1 eV/Å² and the improved tangent. FIRE moves it to 0.3 eV/Å or for 25 steps, and then, with its top image climbing and looser limits for the others, to 0.04 eV/Å or for 80 steps. A band that passes a resting place is split there. A top image that hasn't settled is then moved on its own, by BFGS. A hop is given up if its ends relax to other places, if over 0.12 eV/Å is left on its top image, or if an atom jumps over 2.2 Å between images. In a larger cell BFGS relaxes each form and saddle to 0.01 eV/Å or for 110 steps, with a saddle kept from moving along its band. Any band still running 120 minutes into the search is stopped, and so is any relaxation at 180 minutes.", "Fixed settings of DFT's correction of a hop: it takes up to 10 quasi-Newton steps, which start from the potential's force constants and move no atom over 0.2 Å. They end once the next is predicted to change the energy by under 0.02 eV, or 0.06 after the last that is allowed, and that change is added. A saddle whose first forces reach 0.15 eV/Å (rms) is also tested by a step off it, if any step is left. HSE06 takes its own such steps after the semilocal functional's, from that one's geometry and force constants wherever it has settled the cell.", "The remaining notes are on the crystal's structure and ground state.", "In our tests on thirteen oxides of pentavalent V, the gap in r²SCAN was from 13% narrower than the measured one to 30% wider, and more often wider."], "caution": "Some of these results are doubtful; see the notes after them.", "values": {"barrier_eV": 1.05, "path_crosses_the_crystal": "along a", "hops_calculated_in_DFT": [{"between": "Mg2 and Mg2", "length_Å": 3.02, "direction": "along a", "saddle_above_the_lowest_form_eV": 1.05}, {"between": "Mg1 and Mg2", "length_Å": 3.0, "direction": "along ⟨212⟩", "saddle_above_the_lowest_form_eV": 1.13}], "neighbours_of_the_moving_ion": {"at_the_limiting_saddle": "4 O at 1.83 to 2.02 Å and 1 V at 2.61 Å", "nearest_other_atom_there": "V at 3.12 Å", "nearest_O_there_had_they_not_moved": "1.58 to 1.95 Å", "nearest_O_when_it_is_on_its_lattice_site": "6 at 2.02 to 2.14 Å"}, "size_correction_in_the_barrier_eV": -0.07, "by_the_learned_potential_alone": {"barrier_eV": 1.12, "energies_along_the_limiting_hop_without_size_correction_eV": [0.21, 0.63, 1.13, 1.19, 1.14, 0.61, 0.21], "limiting_hop_bows_by_Å": 0.7}}, "structure": {"cell": {"a": 6.032, "b": 11.436, "c": 8.292}, "sites": [["Mg", "4a", 0, 0, 0], ["Mg", "8e", 0.25, 0.1357, 0.25], ["V", "8f", 0, 0.1203, 0.6197], ["O", "8f", 0, 0.0024, 0.2458], ["O", "8f", 0, 0.2482, 0.7262], ["O", "16g", 0.2285, 0.1176, 0.501]], "relaxed_in": "r²SCAN", "starting_structure": "a calculated one from the Materials Project"}, "ground_state": {"method": "r²SCAN", "program": "dft", "energy_above_hull_meV_per_atom": 0, "magnetic_order": "none"}, "notes_on_the_results": {"notes": ["As the potential relaxes it, without DFT, the vacancy is lowest at Mg1. It is 0.19 eV higher at Mg2.", "For comparison, r²SCAN by the DFT code puts the limiting saddle 1.16 eV above the same form of the vacancy, with the same correction for the cell's size, where HSE06 has 1.05. The semilocal functional's forces were already small for the vacancy, which it left as the potential had relaxed it.", "On the vacancy as the potential had relaxed it, HSE06 found forces of 0.47 eV/Å (rms), and took 1 step, which moved atoms by up to 0.03 Å. On the saddle as r²SCAN had relaxed it, HSE06 found forces of 0.46 eV/Å (rms), and took 1 step, which moved atoms by up to 0.03 Å.", "HSE06's barrier was sought only for the easiest path. In the semilocal functional, the easiest path takes 1.16 eV, and joining hops into one network in all three directions takes 1.55 eV, by a calculation that rests partly on structures which only the potential relaxed.", "In the supercell the potential has 1.23 eV for the saddle that limits its own easiest path, and on the same structures, with no atom moved, a second potential, PET-OMat, has 1.21 eV.", "The search follows a limited number of forms and hops, and can miss a lower path. Of 6 candidate hops, 5 were followed to a saddle.", "The remaining notes are on the crystal's structure and ground state.", "Learned potentials relaxed some other structures of this formula and put them higher, and DFT didn't calculate them, so one may still be lower."]}, "run_times": {"this_property": ["HSE06 single point, 9 runs: from 16 s (26 atoms, 18 k-points) to 51 s (77 atoms, 1 k-point, charged cell) on 16 vCPUs (AMD EPYC), summing to 5.8 min.", "r²SCAN single point, 6 runs: from 6 s (26 atoms, 18 k-points) to 35 s (77 atoms, 1 k-point, charged cell) on 4 vCPUs, summing to 1.9 min.", "The learned potential PET-MAD, relaxations and nudged elastic bands for a vacancy's hops (77 atoms, at least 5 paths, minima and saddles relaxed again with 311 atoms): 6.8 min on 16 vCPUs (Intel Xeon).", "The learned potential PET-MAD, finite-difference Hessian to precondition DFT's steps, 3 runs (77 atoms): 64 to 72 s each on 4 vCPUs (AMD EPYC), summing to 3.5 min.", "Together these used 3.7 vCPU-hours."]}}